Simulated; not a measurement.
{"material": "amorphous SiO₂/largely crystalline HfO₂ with an oxide layer of 75% Zr and 25% Sr", "family": "dipole layers between amorphous silica and largely crystalline hafnia", "design": {"dopant": "Sr", "codopant": "Zr", "share": 75}, "added_cations_1e14_per_cm2": {"Sr": 1.81, "Zr": 5.44}, "method": "Learned potentials made this structure. NEP89 quenched the two films, and PET-MAD relaxed them, and then, with every mass set to 25 u, melted the middle of the stack at 5000 K, held it at 3200 K for 4.5 ps, cooled it to 1400 K in 9 ps and then to 100 K, and relaxed it. r²SCAN at 500 eV (PAW, Γ point, dipole correction) then relaxed it for up to 12 steps, towards 0.12 eV/Å. Atoms tagged 0 stayed where the potentials put them, and those tagged 2 moved as one body. The undoped stacks' and crystalline oxides' values were calculated beforehand in the DFT code, with the same PAW files. A threshold shift is the vacuum step of a blank, which is the same stack with a layer of HfO₂, less this stack's.", "check_against_measurements": "This method missed its check: for six elements, differences between mean shifts were 0.32 V off, where 0.25 was allowed and predicting no change gives 0.44. That supports a large change's direction, and not its size. The other quantities are unchecked. Measured with Sr alone, in other stacks: the most negative of five caps of unknown dose (Kirsch et al., Applied Physics Letters, 2008), whose shifts were 0.25 to 0.6 V in size (Sivasubramani et al., VLSI Symposium 2007). No measured shift was compared for Zr.", "limits": "There is no silicon channel, gate metal or fixed charge, and the layer was put at the interface by hand. The potentials have no explicit long-range electrostatics. PET-MAD's energies favour large dipoles more than r²SCAN's do, so it probably exaggerates differences between layers. The slab's free faces can set its gap. The melt's height is fixed by an assumed volume for each oxide, which the added thickness mostly repeats.", "note": "This is one small glass. Its step scatters from glass to glass by 0.6 to 1.2 V, depending on the layer, so only the mean of many is a prediction. A state's shares are as the DFT code divides it among the atoms, and another division would give other shares.", "zero_of_the_shifts": "The blank only adds HfO₂ to HfO₂, which should shift nothing, yet its vacuum step lies 0.26 ± 0.05 V from that of the stack with no layer, for an unknown cause. So the zero of these shifts is unsure by about that much, and those from the blank were mostly more negative than the measured ones.", "threshold_shift_of_all_cells_V": {"mean": -0.429, "standard_error": 0.064, "cells": 127, "mean_from_the_stack_with_no_layer": -0.161}, "r2SCAN": {"vacuum_step_hafnia_less_silica_eV": -1.806, "slab_gap_eV": 3.423, "highest_filled_state_shares": {"O": 0.94, "Si": 0.04, "Hf": 0.0, "Zr": 0.0, "Sr": 0.02}, "lowest_empty_state_shares": {"O": 0.5, "Si": 0.0, "Hf": 0.5, "Zr": 0.01, "Sr": 0.0}, "threshold_shift_V": 0.131, "largest_force_left_eV_per_angstrom": 0.06, "dopants": {"Sr": {"effective_coordination_number": 5.93, "oxygen_bond_angstrom": 2.536, "share_of_its_oxygens_on_Si": 0.31, "share_of_its_oxygens_on_Hf": 0.46}, "Zr": {"effective_coordination_number": 5.34, "oxygen_bond_angstrom": 2.1, "share_of_its_oxygens_on_Si": 0.32, "share_of_its_oxygens_on_Hf": 0.56}}, "Si_O_Si_bridges": 43, "oxygens_on_one_Si": 10, "O_O_bonds": 0}, "structure_from_the_learned_potentials": {"cell_angstrom": [10.5, 10.5, 29.0], "elements": "O O O Si O O O Si Si Si O O O O Si O O O O O O O O O O Si Si O O O Si Si O Si O O Si O O O Si Si Si O Si O O Si O O O O O O O O Si O Si O O Si Si O Si O Si Si O Si O O O Hf O O Hf O O Hf O O O Hf O O Hf Hf Hf O O Hf Hf O O O Hf Hf O O O O O O O Hf O Hf Hf Hf O O O O O O O Hf O O Hf O O Hf O Hf O O O Hf Hf O Hf O O O O O O O O Hf Hf O O O O Zr O O O Sr O Zr O Sr O Zr Zr O O Zr O O Zr O", "tags": "1001110110101101100000101001101011100010000010100111001000101100001101112212211111121222211122112122221221111212122211112211211111112121122221211111111111111111111111", "positions_angstrom": [[7.21, 1.085, 12.568], [8.244, 7.063, 5.025], [1.873, 1.411, 6.844], [2.165, 2.878, 11.129], [5.763, 7.995, 9.909], [2.28, 6.329, 10.045], [1.326, 9.439, 7.113], [0.0, 6.076, 13.461], [9.903, 2.723, 9.498], [7.905, 9.722, 8.32], [6.435, 9.454, 14.976], [9.821, 8.393, 6.303], [8.839, 9.486, 13.935], [3.726, 6.399, 12.299], [4.308, 3.884, 6.233], [0.784, 2.796, 10.305], [6.592, 5.8, 11.372], [9.495, 9.501, 8.65], [7.973, 9.884, 5.109], [5.726, 4.216, 5.51], [7.394, 2.097, 5.377], [3.8, 10.243, 7.338], [5.167, 4.194, 12.916], [7.485, 3.846, 7.426], [7.346, 6.019, 8.957], [7.238, 3.66, 5.813], [0.405, 1.994, 6.593], [9.528, 1.914, 13.14], [5.702, 3.507, 10.316], [1.698, 5.361, 7.58], [6.138, 6.45, 9.937], [2.68, 9.256, 7.961], [3.134, 3.884, 10.341], [3.59, 0.641, 9.948], [8.858, 1.952, 10.504], [7.784, 0.582, 7.439], [1.443, 4.853, 6.049], [3.001, 4.612, 5.539], [4.742, 5.77, 9.616], [8.394, 4.509, 5.035], [8.338, 4.94, 8.284], [3.43, 1.327, 7.234], [1.965, 6.646, 8.519], [0.536, 7.417, 8.576], [6.118, 9.363, 10.698], [4.382, 4.26, 7.837], [9.288, 4.219, 9.35], [0.031, 8.687, 7.706], [7.431, 8.528, 7.282], [2.569, 9.973, 9.428], [2.863, 1.415, 11.152], [4.913, 10.444, 10.55], [0.649, 3.451, 5.956], [0.347, 5.81, 5.246], [7.279, 9.978, 9.758], [4.195, 2.248, 6.146], [9.213, 5.822, 5.561], [9.158, 5.789, 7.188], [6.254, 4.235, 11.669], [9.852, 1.128, 5.713], [1.985, 8.337, 11.831], [4.567, 5.677, 13.469], [8.248, 0.815, 5.886], [3.086, 7.684, 7.9], [8.273, 8.459, 5.866], [10.147, 2.132, 7.989], [2.263, 6.814, 11.6], [4.438, 4.198, 9.45], [3.798, 1.894, 8.706], [8.327, 2.102, 12.037], [1.037, 5.885, 12.241], [6.597, 8.867, 12.157], [9.186, 1.125, 21.699], [5.263, 9.962, 22.4], [5.852, 8.11, 17.965], [3.989, 2.819, 23.598], [5.462, 6.282, 22.088], [9.517, 8.166, 18.058], [9.377, 8.041, 21.218], [3.622, 4.344, 19.473], [0.823, 5.772, 16.963], [9.02, 4.282, 16.433], [5.769, 9.177, 20.361], [2.882, 7.845, 23.344], [4.178, 9.911, 18.015], [1.094, 4.495, 21.905], [5.356, 2.749, 22.057], [7.816, 1.082, 23.236], [0.425, 6.491, 21.887], [8.201, 6.674, 15.528], [7.174, 3.601, 18.765], [4.752, 1.261, 18.54], [2.642, 4.498, 23.207], [3.443, 9.8, 23.793], [9.0, 3.994, 21.386], [9.653, 5.049, 18.852], [0.024, 2.693, 22.164], [1.115, 8.37, 18.875], [6.062, 8.23, 22.889], [6.911, 6.07, 23.585], [3.848, 4.402, 21.562], [6.377, 4.468, 21.681], [4.616, 7.113, 16.066], [8.776, 9.603, 23.198], [1.188, 8.44, 22.435], [9.324, 6.356, 17.168], [4.795, 2.766, 19.897], [5.602, 6.033, 17.423], [0.476, 3.818, 17.753], [8.037, 7.704, 22.759], [1.247, 2.875, 16.071], [9.185, 2.752, 23.717], [2.495, 9.25, 19.934], [1.511, 2.828, 23.77], [1.613, 6.254, 23.649], [1.166, 0.836, 22.229], [7.832, 10.171, 18.829], [7.356, 8.344, 19.288], [9.674, 2.194, 18.143], [4.761, 6.196, 19.651], [10.274, 9.932, 21.636], [3.916, 7.872, 21.686], [0.008, 10.066, 19.708], [7.82, 2.693, 17.038], [6.2, 0.139, 23.975], [7.95, 4.929, 19.862], [4.093, 4.732, 17.562], [1.772, 3.781, 19.203], [7.233, 6.812, 20.942], [4.115, 8.277, 19.481], [9.558, 0.143, 17.984], [2.734, 7.526, 17.933], [7.948, 4.396, 23.083], [6.01, 1.748, 17.179], [6.479, 1.021, 21.671], [1.056, 6.792, 20.056], [0.798, 6.962, 14.591], [6.71, 2.835, 23.566], [9.341, 6.128, 23.095], [3.866, 1.023, 21.722], [4.067, 6.11, 23.607], [7.69, 0.494, 14.46], [2.742, 1.218, 23.368], [8.577, 0.804, 16.283], [1.904, 3.222, 12.687], [7.664, 3.634, 12.25], [4.06, 0.518, 15.488], [2.49, 6.786, 15.926], [3.214, 1.945, 17.624], [7.419, 2.701, 14.941], [1.319, 0.889, 14.476], [4.561, 3.107, 15.573], [6.438, 4.656, 16.195], [0.625, 2.74, 14.083], [6.048, 6.33, 13.904], [0.826, 9.259, 13.527], [3.507, 5.338, 14.67], [7.509, 7.938, 13.678], [4.731, 9.182, 16.149], [9.063, 6.763, 13.044], [7.533, 6.344, 18.354], [7.823, 4.756, 14.681], [0.9, 10.017, 17.254], [9.996, 4.601, 14.024], [2.222, 0.694, 16.25], [2.754, 8.766, 15.487]]}, "structure_after_r2SCAN": {"cell_angstrom": [10.5, 10.5, 29.0], "elements": "O O O Si O O O Si Si Si O O O O Si O O O O O O O O O O Si Si O O O Si Si O Si O O Si O O O Si Si Si O Si O O Si O O O O O O O O Si O Si O O Si Si O Si O Si Si O Si O O O Hf O O Hf O O Hf O O O Hf O O Hf Hf Hf O O Hf Hf O O O Hf Hf O O O O O O O Hf O Hf Hf Hf O O O O O O O Hf O O Hf O O Hf O Hf O O O Hf Hf O Hf O O O O O O O O Hf Hf O O O O Zr O O O Sr O Zr O Sr O Zr Zr O O Zr O O Zr O", "tags": "1001110110101101100000101001101011100010000010100111001000101100001101112212211111121222211122112122221221111212122211112211211111112121122221211111111111111111111111", "positions_angstrom": [[7.1, 1.214, 12.46], [8.244, 7.063, 5.025], [1.873, 1.411, 6.844], [2.154, 2.916, 11.116], [5.754, 8.046, 9.835], [2.277, 6.346, 10.041], [1.326, 9.439, 7.113], [-0.045, 6.24, 13.368], [9.904, 2.742, 9.479], [7.905, 9.722, 8.32], [6.372, 9.663, 14.884], [9.821, 8.393, 6.303], [8.781, 9.696, 13.899], [3.742, 6.548, 12.222], [4.308, 3.884, 6.233], [0.782, 2.8, 10.285], [6.56, 5.885, 11.325], [9.495, 9.501, 8.65], [7.973, 9.884, 5.109], [5.726, 4.216, 5.51], [7.394, 2.097, 5.377], [3.8, 10.243, 7.338], [5.122, 4.305, 12.855], [7.485, 3.846, 7.426], [7.333, 6.027, 8.927], [7.238, 3.66, 5.813], [0.405, 1.994, 6.593], [9.391, 2.022, 13.132], [5.687, 3.555, 10.286], [1.698, 5.361, 7.58], [6.122, 6.5, 9.877], [2.68, 9.256, 7.961], [3.119, 3.916, 10.32], [3.562, 0.671, 9.939], [8.842, 1.981, 10.47], [7.784, 0.582, 7.439], [1.443, 4.853, 6.049], [3.001, 4.612, 5.539], [4.721, 5.816, 9.578], [8.394, 4.509, 5.035], [8.338, 4.94, 8.284], [3.43, 1.327, 7.234], [1.965, 6.646, 8.519], [0.536, 7.417, 8.576], [6.087, 9.404, 10.65], [4.382, 4.26, 7.837], [9.306, 4.245, 9.347], [0.031, 8.687, 7.706], [7.431, 8.528, 7.282], [2.546, 10.002, 9.414], [2.853, 1.453, 11.152], [4.886, 10.479, 10.526], [0.649, 3.451, 5.956], [0.347, 5.81, 5.246], [7.274, 10.013, 9.747], [4.195, 2.248, 6.146], [9.213, 5.822, 5.561], [9.158, 5.789, 7.188], [6.216, 4.326, 11.618], [9.852, 1.128, 5.713], [1.946, 8.423, 11.778], [4.554, 5.811, 13.395], [8.248, 0.815, 5.886], [3.086, 7.684, 7.9], [8.273, 8.459, 5.866], [10.147, 2.132, 7.989], [2.25, 6.905, 11.566], [4.423, 4.241, 9.439], [3.798, 1.894, 8.706], [8.253, 2.205, 11.964], [1.037, 5.964, 12.208], [6.548, 8.937, 12.114], [8.981, 1.488, 21.526], [5.057, 10.325, 22.227], [5.682, 8.411, 17.816], [3.783, 3.182, 23.424], [5.256, 6.646, 21.914], [9.437, 8.46, 17.84], [9.137, 8.425, 21.017], [3.445, 4.66, 19.305], [0.714, 5.995, 16.87], [8.914, 4.514, 16.321], [5.579, 9.572, 20.166], [2.677, 8.208, 23.171], [3.98, 10.209, 17.792], [0.889, 4.858, 21.731], [5.15, 3.112, 21.884], [7.611, 1.446, 23.062], [0.219, 6.855, 21.714], [8.111, 6.892, 15.413], [7.006, 3.91, 18.662], [4.622, 1.502, 18.482], [2.437, 4.861, 23.034], [3.238, 10.163, 23.619], [8.806, 4.358, 21.233], [9.489, 5.321, 18.726], [-0.182, 3.057, 21.991], [0.982, 8.71, 18.696], [5.856, 8.594, 22.716], [6.705, 6.433, 23.412], [3.643, 4.766, 21.388], [6.171, 4.831, 21.507], [4.546, 7.365, 15.87], [8.571, 9.967, 23.024], [0.982, 8.803, 22.261], [9.227, 6.624, 17.065], [4.626, 3.11, 19.73], [5.473, 6.317, 17.271], [0.32, 4.063, 17.629], [7.832, 8.067, 22.586], [1.116, 3.069, 15.992], [8.979, 3.116, 23.544], [2.362, 9.604, 19.736], [1.306, 3.191, 23.596], [1.407, 6.617, 23.475], [0.961, 1.2, 22.056], [7.722, 10.449, 18.672], [7.183, 8.66, 19.152], [9.5, 2.476, 18.065], [4.618, 6.504, 19.509], [10.068, 10.296, 21.463], [3.71, 8.236, 21.513], [-0.129, 10.379, 19.553], [7.656, 2.98, 16.956], [5.994, 0.503, 23.802], [7.765, 5.268, 19.708], [3.871, 5.123, 17.387], [1.613, 4.021, 19.081], [7.03, 7.175, 20.788], [3.952, 8.584, 19.296], [9.437, 0.438, 17.822], [2.612, 7.796, 17.806], [7.743, 4.759, 22.909], [5.897, 1.956, 17.138], [6.274, 1.384, 21.498], [0.861, 7.144, 19.897], [0.755, 7.115, 14.505], [6.504, 3.198, 23.392], [9.135, 6.492, 22.922], [3.66, 1.386, 21.548], [3.862, 6.474, 23.433], [7.605, 0.706, 14.368], [2.536, 1.582, 23.195], [8.471, 1.114, 16.154], [1.854, 3.304, 12.656], [7.641, 3.748, 12.168], [3.961, 0.764, 15.287], [2.423, 6.967, 15.829], [3.162, 2.23, 17.48], [7.245, 2.943, 14.843], [1.202, 1.072, 14.41], [4.459, 3.306, 15.463], [6.345, 4.856, 16.167], [0.506, 2.902, 14.02], [6.054, 6.407, 13.839], [0.766, 9.43, 13.43], [3.468, 5.496, 14.575], [7.51, 8.125, 13.654], [4.618, 9.442, 15.973], [9.078, 7.017, 12.93], [7.403, 6.682, 18.21], [7.714, 4.943, 14.577], [0.774, 10.303, 17.124], [9.878, 4.786, 13.914], [2.16, 0.919, 16.157], [2.639, 8.974, 15.377]]}, "run_times": ["melt and quench of 2 cells with the learned potential PET-MAD, 64 runs (166 atoms): 2,000 to 5,212 s each on 4 vCPUs (AMD EPYC, Intel Xeon).", "r²SCAN relaxation, 128 runs (166 atoms): 101 to 847 s each on 16 vCPUs (AMD EPYC, Intel Xeon).", "HSE06 single point, 4 runs (166 atoms): 490 to 643 s each on 16 vCPUs (AMD EPYC)."]}